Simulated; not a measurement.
{"formula": "V3Al2", "space_group": "C2/c", "property": "Bader charges", "method": {"name": "r²SCAN, with Bader's analysis of the density", "program": "our DFT code", "known_error": "In our tests on over 100 crystals, our DFT code's and VASP's mean charges of an element differed by 0.01 e in the median, and by about 0.3 e at most, in perchlorates, where our DFT code's match a calculation with all the electrons."}, "notes": ["Sites are numbered by element in the order of the structure's list, and are given only where an element's atoms differ by 0.05 e or more.", "A Bader charge is not an oxidation state: in a salt it's usually smaller, and in an alloy it also counts how the atoms share the space.", "Our own script averages the atoms' charges, and gives any maximum of the density on a bond between two like atoms of a non-metal or metalloid to those atoms.", "Electrons between the atoms, as in an electride, count as an atom's unless the density has a maximum there."], "values": {"mean_charges_e": {"V": 0.1, "Al": -0.15}, "charges_of_unlike_sites_e": {"V1": 0.14, "V2": 0.08}, "mean_basin_volumes_Å3": {"V": 13.7, "Al": 14.3}}, "structure": {"cell": {"a": 9.234, "b": 4.912, "c": 6.616, "beta": 111.62}, "sites": [["V", "4e", 0, 0.1352, 0.25], ["V", "8f", 0.0995, 0.3616, 0.9536], ["Al", "8f", 0.1967, 0.1585, 0.6485]], "relaxed_in": "r²SCAN", "starting_structure": "a calculated one from the Alexandria database"}, "ground_state": {"method": "r²SCAN", "program": "our DFT code", "energy_above_hull_meV_per_atom": 133, "magnetic_order": "none"}, "run_times": {"this_property": ["Our DFT code, r²SCAN single point with Bader charges (10 atoms, 700 k-points): 24 s on 16 vCPUs (AMD EPYC)."]}}